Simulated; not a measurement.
{"formula": "YSc2Rh9", "space_group": "R-3m", "property": "orbital make-up of the electronic states", "method": {"name": "r²SCAN, with Löwdin's projections of the states", "program": "our DFT code", "known_error": "In our tests on 61 crystals, our DFT code and VASP agreed within 0.05 eV on a centre and 1 point on a share nine times in ten, but another choice of orbitals often changes a share by 10 to 60% of itself, and typically moves a centre by 0.1 eV, or by 0.3 for an early metal's d and 0.7 for a metal's p."}, "notes": ["Our DFT code projects the states on free atoms' orbitals, made orthogonal by Löwdin's method, and our own script averages over energy, so counts and shares are approximate.", "A shell's centre is the mean energy of the middle 80% of its filled states, over all its element's atoms, and its marks are the means around their 10% and 90% points. Its count includes its share of the bonds, so a formally empty shell has one too.", "Energies are from the Fermi level, and states are counted down to −12 eV, or −17 for Y 4d and Sc 3d. A shell may have gaps between its marks, so its centre is a mean and needn't be a level. Weight in a distant band can pull a mark far out, and the centre too.", "Densities of states are of both spins, and are converged to about 5%, except beside narrow peaks and in dips. Those at the Fermi level are averaged over about 0.1 eV, so beside a steep edge they take in its tail.", "The rest of the states lies in shells that aren't named, such as most elements' outer s, or in no orbital, as between the atoms. Most metals' empty p shells aren't projected on, so their neighbours' counts and shares take in part of that weight.", "The d shells of Y and Sc are wide enough to take in part of the neighbours' states, so their weight in the filled states and at the Fermi level can be too high."], "structure": {"cell": {"a": 5.151, "c": 25.651}, "sites": [["Y", "3a", 0, 0, 0], ["Sc", "6c", 0, 0, 0.1398], ["Rh", "3b", 0, 0, 0.5], ["Rh", "6c", 0, 0, 0.3333], ["Rh", "18h", 0.1656, 0.8344, 0.2489]], "relaxed_in": "r²SCAN", "starting_structure": "a calculated one from the Alexandria database"}, "values": {"filled_shells": {"Y 4d": {"electrons_per_atom": 1.9, "centre_eV": -2.63, "lower_mark_eV": -4.6, "upper_mark_eV": -0.6}, "Sc 3d": {"electrons_per_atom": 1.7, "centre_eV": -2.14, "lower_mark_eV": -4.3, "upper_mark_eV": -0.5}, "Rh 4d": {"electrons_per_atom": 8.3, "centre_eV": -2.7, "lower_mark_eV": -4.8, "upper_mark_eV": -0.5}}, "states_at_the_fermi_level_per_eV_per_atom": 0.91, "mean_states_per_eV_per_atom_in_ranges_from_the_fermi_level": {"−1.5 to 0 eV": 1.35, "−0.3 to 0 eV": 1.16, "0 to 0.3 eV": 0.71, "0 to 1.5 eV": 0.71}, "shares_at_the_fermi_level_percent": {"Rh 4d": 83, "Sc 3d": 5, "Y 4d": 4, "the rest": 9}, "states_at_the_fermi_level_per_eV_per_atom_of_its_element": {"Y 4d": 0.4, "Sc 3d": 0.28, "Rh 4d": 1.0}}, "ground_state": {"method": "r²SCAN", "program": "our DFT code", "energy_above_hull_meV_per_atom": 67, "magnetic_order": "none"}, "notes_on_the_results": {"notes": ["Within 1.5 eV of the Fermi level the density of states, per eV and atom and averaged over about 0.1 eV, is highest (1.58) at −0.55 eV. Within 1.5 eV of the Fermi level it is lowest (0.50) at +0.45 eV."]}, "run_times": {"this_property": ["Our DFT code, r²SCAN single point with density of states (12 atoms, 8×8×8 k-mesh, 15×15×15 k-mesh for the density of states): 80 s on 16 vCPUs (Intel Xeon)."]}}